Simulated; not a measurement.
{"formula": "ZnP2", "space_group": "P4_32_12", "property": "band gap's change with temperature", "method": {"name": "the non-adiabatic theory of Allen, Heine and Cardona, with r²SCAN's electrons and harmonic phonons from displaced atoms in a supercell, and a learned potential's thermal expansion", "program": "VASP 6.6.1, with our DFT code for the Born charges, the electronic permittivity and the expansion's effect on the gap; UPET 0.3.1 for the learned potentials; phonopy 4.13.0 to test the phonons; and our own scripts for the force constants, the longest polar waves, Fröhlich's estimate and the expansion", "known_error": "In our tests on tetrahedral group IV, III–V and II–VI semiconductors, 12 slopes near 300 K were typically 12% off measurement, mostly too gentle, and 15 zero-point shifts 40% off (most against the values in Miglio et al., arXiv:2011.12765), mostly too large in size, but other crystals may err far more: in LiH the method missed nearly all of the gap's measured fall from 0 to 300 K."}, "notes": ["Each shift, and each change of the cell, is from the static crystal, whose atoms are at rest. A band edge's shift is positive upward in energy. The edges' wave vectors are the ground state's, and a real or warm crystal may order its valleys otherwise. Excitons, spin–orbit coupling and the phonons' anharmonicity are left out.", "The thermal expansion is by the quasi-harmonic approximation to first order, in the learned potential PET-OMAD, on a structure that the potential relaxed and DFT didn't. Its strains are put on the cell that is given, and DFT gives their effect on the gap.", "Such potentials' expansions are typically 10 to 20% off measurement, and sometimes far more, and they often err on which axis expands more.", "The phonons were calculated in one supercell, of 96 atoms and with one wave vector for its electrons, and interpolated to a mesh of 16×16×4, with a correction for longer polar waves.", "Fröhlich's binding, αħω, is what the field of the polar phonons alone would give a carrier at its band edge, and is only for comparison. Its mass is the square of the mean of √m over directions and over the edge's bands, a polar phonon's energy from the edge.", "A band edge's k is in the reciprocal vectors of the cell that is given.", "The gap at 300 K is the ground state's gap plus the shift, so it has that gap's error.", "The remaining notes are on the crystal's structure and ground state.", "The gap in r²SCAN is typically 20 to 30% too narrow, by our tests."], "structure": {"cell": {"a": 5.059, "c": 18.43}, "sites": [["Zn", "8b", 0.1373, 0.3456, 0.1991], ["P", "8b", 0.0087, 0.0178, 0.374], ["P", "8b", 0.1808, 0.6967, 0.441]], "relaxed_in": "r²SCAN", "starting_structure": "a measured one from the Crystallography Open Database"}, "values": {"slope_at_300_K_meV_per_K": -0.34, "zero_point_shift_meV": -79, "shift_at_300_K_meV": -142, "change_from_0_to_300_K_meV": -63, "band_gap_at_300_K_in_r²SCAN_eV": 1.49, "by_vibrations_at_a_fixed_lattice": {"slope_at_300_K_meV_per_K": -0.37, "zero_point_shift_meV": -87, "shift_at_300_K_meV": -155}, "by_thermal_expansion": {"slope_at_300_K_meV_per_K": 0.03, "zero_point_shift_meV": 8, "shift_at_300_K_meV": 13}, "valence_edge_at_a_fixed_lattice": {"at": "a point near k = (0.37, 0.37, 0)", "slope_at_300_K_meV_per_K": 0.18, "zero_point_shift_meV": 33, "shift_at_300_K_meV": 67}, "conduction_edge_at_a_fixed_lattice": {"at": "Γ", "slope_at_300_K_meV_per_K": -0.19, "zero_point_shift_meV": -54, "shift_at_300_K_meV": -88}, "frohlich_coupling": {"hole": 0.16, "electron": 0.26}, "frohlich_binding_meV": {"hole": 5, "electron": 9}, "frohlich_mass_m_e": {"hole": 0.59, "electron": 1.6}, "mean_electronic_permittivity": 9.0, "mean_static_permittivity": 9.9, "mean_polar_phonon_meV": 33, "mean_phonon_meV": 33, "rms_displacement_along_one_axis_pm": {"P": {"0 K": 4.7, "300 K": 7.9}, "Zn": {"0 K": 4.5, "300 K": 9.0}}, "volume_change_in_a_learned_potential_percent": {"0 K": 0.59, "300 K": 0.9}, "axes_change_at_300_K_in_a_learned_potential_percent": {"a": 0.31, "c": 0.29}}, "measured": ["The measured band gap is about 2.22 eV, an indirect gap, at 4.2 K, by optical absorption, on a single crystal, taken here to be of the form with space group P4_32_12 (Rubenstein and Dean, Journal of Applied Physics, 1970).", "A measured gap includes the effects of vibrations and of spin–orbit coupling, which usually narrow it, and an optical one is lower again by the exciton's binding. Where the gap is indirect, a value that isn't said to be direct or indirect may be the lowest direct gap.", "Measured: band gap 2.21 eV (optical spectra).", "Measured: band gap 2.1 eV (single crystal, indirect gap).", "Measured on ZnP2 (P21/c): static permittivity 9.1 (along a)."], "ground_state": {"method": "r²SCAN", "program": "our DFT code", "energy_above_hull_meV_per_atom": 0, "band_gap_eV": 1.63, "magnetic_order": "none"}, "notes_on_the_results": {"notes": ["A second learned potential, PET-MAD, gives its own expansion, likewise of a structure that it relaxed, which moves the gap by +10 meV at 0 K and +20 meV at 300 K, with a slope of +0.050 meV/K.", "Halving that mesh moves the shifts at 0 and 300 K by 2 and 1 meV, and the slope by 0.00 meV/K.", "In VASP's runs for the vibrations, the gap between the wave vectors of the ground state's edges is 1.66 eV before any shift."]}, "run_times": {"this_property": ["Our DFT code, r²SCAN single point, 8 runs (24 atoms): from 13 s (32 k-points) to 46 s (98 k-points) on 4 vCPUs (Intel Xeon), summing to 4.8 min.", "Our DFT code, r²SCAN DFPT permittivity and Born charges with their ground state (24 atoms, 32 k-points, 400-point k-mesh for the field's response in a reduced basis): 6.0 min on 16 vCPUs (Intel Xeon).", "The learned potential PET-OMAD, relaxation, and quasi-harmonic phonons in supercells (24-atom unit cell): 3.2 min on 4 vCPUs (AMD EPYC).", "Our DFT code, r²SCAN single point with band energies, 7 runs (24 atoms, 32 k-points, bands at 22 k-points): 13 to 18 s each on 16 vCPUs (Intel Xeon), summing to 1.8 min.", "Our DFT code, r²SCAN single point with band energies, 2 runs (24 atoms, 32 k-points, bands at 3 k-points): 20 to 21 s each on 4 vCPUs (AMD EPYC).", "The learned potential PET-MAD, relaxation, and quasi-harmonic phonons in supercells (24-atom unit cell): 4.5 min on 4 vCPUs (AMD EPYC)."]}}